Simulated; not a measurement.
{"formula": "C12H14O3", "space_group": "P-1", "property": "relaxed structure and formation energy", "method": {"name": "r²SCAN+rVV10", "program": "dft", "known_error": "On molecular and organic crystals with hydrogen in our tests, none with a Hubbard U, it put 14 formation energies 0.1 eV per atom below their measured enthalpies, and made volumes 5% too small, on average. Its competing phases and elements may have used any of our builds. Put on one zero, their energies agreed within 0.13 meV per atom in nine of ten, but about one magnetic run in fifty ended in another state."}, "notes": ["The hull is built from a list of measured and predicted phases of these elements, in the same method. Most of those were relaxed by a learned potential and then loosely by DFT, which in a few left the potential's cell as it was.", "The formation energy leaves out zero-point energy, which matters with so much hydrogen.", "The cohesive energy is relative to free atoms, and not to free molecules.", "An organic compound can lie far above the hull and still keep, since its bonds change only over high barriers.", "The groups are judged by their atoms' distances, and leave out bonds to metals.", "A label such as C1 counts that element's sites, in the structure's order.", "The formation energy is relative to graphite, H₂ molecules and O₂ molecules.", "Our list of phases has no other structure of this formula, so none was compared.", "In a crystal of molecules, the gap in r²SCAN+rVV10 was typically 35 to 45% narrower than by G₀W₀ in our tests."], "values": {"formation_energy_eV_per_atom": -0.132, "energy_above_hull_meV_per_atom": 288, "cohesive_energy_eV_per_atom": 4.74, "band_gap_eV": 3.93, "gap_is_direct": false, "least_direct_gap_eV": 4.02, "density_g_per_cm3": 1.36, "volume_Å3_per_atom": 8.67, "magnetic_order": "none", "covalent_groups_of_non_metals_per_formula_unit": {"C12H14O3": 1}, "dimensions_of_bonding": 0, "is_polar": false, "nearest_neighbours_Å": {"C–H": 1.08, "C–O": 1.2, "C–C": 1.43}, "neighbours": {"C1": "2 O at 1.20 and 1.35 Å (127° apart) and 1 C at 1.53 Å", "C2 and C10": "1 H at 1.08 to 1.09 Å and 3 C at 1.46 to 1.54 Å", "C3, C6, C8 and C12": "2 H at 1.08 Å (115 to 116° apart) and 2 C at 1.47 to 1.52 Å (C–C–C 59°)", "C4": "1 H at 1.09 Å, 2 C at 1.50 and 1.54 Å and 1 O at 1.50 Å", "C5": "1 O at 1.22 Å and 2 C at 1.46 and 1.51 Å", "C7 and C9": "4 C at 1.43 to 1.53 Å", "C11": "3 H at 1.09 Å and 1 C at 1.50 Å", "H1, H2, H3, H4, H5, H6, H7, H8, H9, H10, H11, H12, H13 and H14": "1 C at 1.08 to 1.09 Å", "O1 and O3": "1 C at 1.20 to 1.22 Å", "O2": "2 C at 1.35 and 1.50 Å (91° apart)"}, "lowest_mixture_of_other_formulas": [{"formula": "CH4", "space_group": "I-43m", "share_of_atoms": 0.345, "formation_energy_eV_per_atom": -0.258, "structure_is_from": "the Materials Project"}, {"formula": "C", "share_of_atoms": 0.345}, {"formula": "H2O", "space_group": "R-3", "share_of_atoms": 0.31, "formation_energy_eV_per_atom": -1.067, "structure_is_from": "the Materials Project"}], "energy_above_that_mixture_meV_per_atom": 288}, "structure": {"cell": {"a": 7.099, "b": 7.879, "c": 9.965, "alpha": 72.72, "beta": 71.52, "gamma": 80.31}, "sites": [["C", "2i", 0.0136, 0.0987, 0.3333], ["C", "2i", 0.0199, 0.9435, 0.2694], ["C", "2i", 0.0258, 0.5767, 0.1498], ["C", "2i", 0.1786, 0.9628, 0.757], ["C", "2i", 0.1967, 0.9418, 0.1359], ["C", "2i", 0.2197, 0.4997, 0.0602], ["C", "2i", 0.2212, 0.6121, 0.1543], ["C", "2i", 0.2806, 0.5799, 0.4185], ["C", "2i", 0.3199, 0.6173, 0.2579], ["C", "2i", 0.3271, 0.778, 0.128], ["C", "2i", 0.3635, 0.0594, 0.682], ["C", "2i", 0.4693, 0.5013, 0.3256], ["H", "2i", 0.0047, 0.8166, 0.3526], ["H", "2i", 0.0598, 0.5157, 0.7548], ["H", "2i", 0.0598, 0.3184, 0.91], ["H", "2i", 0.1646, 0.8946, 0.8717], ["H", "2i", 0.1665, 0.4906, 0.4879], ["H", "2i", 0.2612, 0.5558, 0.9424], ["H", "2i", 0.2592, 0.358, 0.096], ["H", "2i", 0.2962, 0.6843, 0.4639], ["H", "2i", 0.369, 0.1304, 0.5687], ["H", "2i", 0.3644, 0.1543, 0.7423], ["H", "2i", 0.3918, 0.4469, 0.6888], ["H", "2i", 0.4658, 0.7968, 0.0408], ["H", "2i", 0.4968, 0.967, 0.683], ["H", "2i", 0.4798, 0.3604, 0.332], ["O", "2i", 0.1212, 0.1534, 0.3798], ["O", "2i", 0.1657, 0.8261, 0.6832], ["O", "2i", 0.2243, 0.0777, 0.0351]], "relaxed_in": "r²SCAN+rVV10", "before_relaxation": {"source": "a measured one from the Crystallography Open Database", "space_group": "P-1", "cell": {"a": 7.198, "b": 8, "c": 10.162, "alpha": 73.48, "beta": 72.31, "gamma": 79.77}, "sites": [["C", "2i", 0.0183, 0.0985, 0.3324], ["C", "2i", 0.0239, 0.9465, 0.2684], ["C", "2i", 0.0288, 0.5823, 0.1492], ["C", "2i", 0.1716, 0.9592, 0.759], ["C", "2i", 0.1982, 0.9418, 0.1389], ["C", "2i", 0.2193, 0.502, 0.0631], ["C", "2i", 0.2227, 0.6161, 0.1537], ["C", "2i", 0.2827, 0.5866, 0.4134], ["C", "2i", 0.3209, 0.6213, 0.2564], ["C", "2i", 0.3253, 0.7783, 0.1297], ["C", "2i", 0.3544, 0.0497, 0.6867], ["C", "2i", 0.4691, 0.5062, 0.3237], ["H", "2i", 0.0104, 0.8389, 0.3393], ["H", "2i", 0.0449, 0.4991, 0.7673], ["H", "2i", 0.0473, 0.3258, 0.9021], ["H", "2i", 0.1591, 0.8986, 0.8602], ["H", "2i", 0.1825, 0.5064, 0.4736], ["H", "2i", 0.2524, 0.5487, 0.9611], ["H", "2i", 0.2547, 0.3776, 0.0966], ["H", "2i", 0.2947, 0.6836, 0.4555], ["H", "2i", 0.3544, 0.1107, 0.5887], ["H", "2i", 0.3559, 0.1388, 0.7348], ["H", "2i", 0.4102, 0.4481, 0.6872], ["H", "2i", 0.4429, 0.7947, 0.0571], ["H", "2i", 0.4739, 0.9644, 0.6895], ["H", "2i", 0.479, 0.3819, 0.3285], ["O", "2i", 0.1221, 0.1498, 0.3812], ["O", "2i", 0.1582, 0.8237, 0.6871], ["O", "2i", 0.2259, 0.0752, 0.0433]]}}, "measured": ["Measured at 123 K: a = 7.198 Å, b = 8.000 Å, c = 10.162 Å, α = 73.48°, β = 72.31° and γ = 79.77° (Yufit et al., Acta Crystallographica C, 1995; COD 2003451). The relaxed volume is 5.4% smaller. In the measured cell, the relaxed fractional coordinates put every atom but H within 0.11 Å of its measured place, and every H within 0.23 Å. A measured place of H is often rough, above all where it was found with X-rays, which hardly see H and put it too near the atom that it is bonded to."], "notes_on_the_results": {"notes": ["DFT reaches this structure both by itself and after a learned potential has taken the relaxation's first steps. No distortion of lower symmetry was looked for, except any that an order of spins or orbitals brings, so the crystal may be unstable against one.", "Its volume ends 5% smaller than in the measured structure from which it began. The calculation leaves out thermal and zero-point expansion.", "The strongest bonds, judged by their lengths, form separate C₁₂H₁₄O₃ groups, and the shortest contact between those is H–H at 2.23 Å. Between atoms other than H it is C–O at 2.93 Å.", "No moments survive from a start with parallel spins.", "The band gap is indirect, from Γ to the zone-boundary point k = (0.5, 0.5, 0). The least direct gap lies at a point near k = (0.24, 0.28, −0.11). Here k is in the reciprocal axes of the conventional cell."]}, "run_times": {"relaxation_and_ground_state": ["The learned potential PET-MAD, first guess at the structure, which DFT may not use (58 atoms): 49 s on 4 vCPUs (AMD EPYC).", "r²SCAN+rVV10 single point, 2 runs (58 atoms, 18 k-points, spin-polarised): 11 s each on 16 vCPUs (AMD EPYC).", "r²SCAN+rVV10 relaxation, 4 runs (58 atoms): from 6 s (24 k-points, 2 steps) to 38 s (18 k-points, 17 steps) on 16 vCPUs (AMD EPYC), summing to 92 s.", "r²SCAN+rVV10 single point with band energies, 3 runs (58 atoms, 24 k-points): from 11 s (bands at 15 k-points) to 23 s (bands at 107 k-points) on 16 vCPUs (AMD EPYC), summing to 47 s.", "Together these used 46 vCPU-minutes."]}}